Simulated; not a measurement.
{"formula": "KNaNbCl6", "space_group": "P-31c", "property": "electric field gradients and quadrupole couplings", "method": {"name": "r²SCAN+rVV10", "program": "dft", "known_error": "In our tests on 74 crystals, none a known magnet or with a U, 83 quadrupole couplings lay typically 10% from the measured ones, but small ones can be far off, and in four salts with nearly degenerate d orbitals Fe's Mössbauer splittings were mostly 1.6 to 3 times too large."}, "notes": ["The gradients are for atoms at rest. Vzz is the tensor's principal value of largest size. A coupling is the size of eQVzz/h, for the isotope's tabulated quadrupole moment Q (Stone, IAEA, INDC(NDS)-0833, 2021).", "The remaining notes are on the crystal's structure and ground state.", "Without a U, the gap in r²SCAN+rVV10 of a compound with moments on an open d shell can be several times too narrow.", "r²SCAN+rVV10 can choose the wrong magnetic order, or give one to a crystal that really has none."], "caution": "The crystal's structure or ground state is in some doubt; see the notes after the results.", "structure": {"cell": {"a": 6.832, "c": 12.67}, "sites": [["K", "2b", 0, 0, 0], ["Na", "2c", "1/3", "2/3", 0.25], ["Nb", "2d", "2/3", "1/3", 0.25], ["Cl", "12i", 0.037, 0.3867, 0.6382]], "relaxed_in": "r²SCAN+rVV10", "starting_structure": "a calculated one from the Alexandria database"}, "values": {"sites": {"K": {"Vzz_1e21_V_per_m2": -0.37, "asymmetry": 0.69, "isotope": "39K", "quadrupole_coupling_size_MHz": 0.54, "highest_NQR_line_MHz": 0.291}, "Na": {"Vzz_1e21_V_per_m2": 0.27, "asymmetry": 0.23, "isotope": "23Na", "quadrupole_coupling_size_MHz": 0.678, "highest_NQR_line_MHz": 0.342}, "Nb": {"Vzz_1e21_V_per_m2": 14.2, "asymmetry": 0.04, "isotope": "93Nb", "quadrupole_coupling_size_MHz": 110, "highest_NQR_line_MHz": 18.4}, "Cl": {"Vzz_1e21_V_per_m2": 8.7, "asymmetry": 0.47, "Vzz_axis": "towards a neighbouring Nb", "isotope": "35Cl", "quadrupole_coupling_size_MHz": 17.2, "highest_NQR_line_MHz": 8.9}}}, "ground_state": {"method": "r²SCAN+rVV10", "program": "dft", "energy_above_hull_meV_per_atom": 39, "magnetic_order": "ferromagnetic", "kind_of_order_is_decided_in_this_method": false}, "notes_on_the_results": {"notes": ["By Löwdin's projections, Cl's p orbital along the axis of Vzz holds 1.74 electrons, and the two across it 1.89 each on average. These counts move charge from anions to cations, so they compare only between sites with like neighbours, and to about 0.03 electron. In our tests an imbalance of under 0.2 electron followed the gradient poorly.", "The gradients are those of the magnetic state, whose order, uneven filling of the orbitals or slight distortion can give a site a gradient or an asymmetry that the structure's symmetry forbids. Where it makes a site's atoms differ, the largest is given. Vzz runs from +7.86 to +8.70 at Cl. An NQR line leaves out the hyperfine field of that order, which would split it.", "The remaining notes are on the crystal's structure and ground state.", "The magnetic order is undecided, since the lowest states are too close to rank with confidence.", "A distortion to a lower symmetry strains the crystal by up to 0.5% and shifts atoms by up to 0.03 Å, which is averaged out in the structure that is given."]}, "run_times": {"this_property": ["r²SCAN+rVV10 single point with electric field gradients (18 atoms, 75 k-points, spin-polarised): 17 s on 16 vCPUs (AMD EPYC).", "r²SCAN+rVV10 single point (18 atoms, 75 k-points, spin-polarised): 60 s on 16 vCPUs (Intel Xeon).", "Together these used 21 vCPU-minutes."]}}